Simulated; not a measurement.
{"reaction": "[TeO(OH)₂(H₂O)₂] + HF ⇌ [TeF(OH)₃(H₂O)] + H₂O", "what": "Exchange of hydroxide, oxide or water for HF, to give Te(IV) with 1 × fluoride, at a net charge of 0", "ligand": {"name": "fluoride", "as_a_neutral_molecule": "HF", "SMILES_without_its_movable_protons,_and_with_its_donors_numbered": "[F-:1]"}, "about": "An equilibrium in water at 25 °C and infinite dilution, of the sort that decides what wet etches, cleans and polishes dissolve and keep in solution. A complex here has one central atom, and is given in its lowest form found, with whatever number of bound waters that has. Ions and ligands are crossed to fill series, so many of these species would really precipitate, polymerise or react further, or form too slowly to be seen, and none of that is considered.", "series": ["Exchange of hydroxide, oxide or water for HF, to give M(IV) with 1 × fluoride, at a net charge of 0", "Exchange of hydroxide, oxide or water for L, with a charge of 0, to give Te(IV) with 1 × L, at a net charge of 0", "Exchange of hydroxide, oxide or water for HF, to give Te(IV) with n × fluoride, at a net charge of 0", "Exchange of hydroxide, oxide or water for HF, to give Te(IV) with 1 × fluoride, at a net charge of q"], "method": {"solvent": "There are two models of the water, both inside a continuum. The fuller one gives each solute 12 explicit outer waters, beyond any that are bound to its centre. The other has no outer waters. The continuum has no hydrogen bonds, and hydrates small or highly charged ions too weakly, so without outer waters a reaction that neutralises charge is often too favourable by many powers of ten.", "structures": "The learned potential OrbMol-v2, with a cheap continuum and corrections from DFT, searched the number of bound waters, the donors, the protons' places, the shape and the conformation. The lowest forms were then relaxed in B3LYP-D4 by PySCF, in C-PCM water with SMD's radii, with def2-SVP on H to F, def2-TZVP on heavier atoms (less the main groups' f functions), and diffuse functions on N, chalcogens and halogens. They were ranked by their free energy in ωB97M-V, the main method, less 8 kJ/mol for each bound water, which is our estimate of its gain from outer waters. The lowest was given outer waters, as were any close second and any likely form with one or two more bound waters, which may last only among outer ones. The lowest of those was then taken, by that method and the potential's vibrations, or by DFT's own where those were in doubt. It's used in every method. The model with no outer waters uses the form from which that cluster was begun, which needn't be its own lowest. Except under its clusters, a species is described below as it is with no outer waters.", "outer_waters": "The learned potential searched about 250 arrangements of the outer waters on that form, and B3LYP-D4 relaxed the whole of the likeliest cluster in which the solute keeps its protons and ligands. Its vibrations are from one-sided differences of DFT's forces, less the potential's estimate of their anharmonic error. A solute X has the chemical potential of X(H₂O)₁₂, less that of (H₂O)₁₂ at a twelfth of the liquid's concentration. One minimum so stands for the liquid's many arrangements. Bound waters may come off as it relaxes, which leaves more than 12 outer ones, and those further ones are subtracted at water's own chemical potential. The solute's conformation isn't searched again among the waters, so it may keep an inner hydrogen bond that they would really open. A free ligand, or an ion with only water's ligands, usually has the mean of two or three independent searches. Any CCSD(T) value with outer waters is ωB97M-V's, plus what CCSD(T) changes in the reaction without them, in which each proton is for this counted as H₃O⁺ less H₂O. There is none if a species has another form among the waters.", "free_energies": "All methods share the terms for nuclear motion: a rigid rotor with B3LYP-D4's unscaled harmonic vibrations, from differences of its forces, with Grimme's free-rotor entropy for modes under about 100 cm⁻¹. Small imaginary wavenumbers, which waters' nearly free turns often give, count as real. The terms include the spin's multiplicity and the symmetry number, which for a complex and its clusters is that of its donors on the nearest ideal polyhedron, halved if it's chiral and its ligand isn't. A linear complex has the whole molecule's, if that is larger. Other forms, conformers and orbital degeneracy aren't counted. Solutes are at 1 mol/L, and water is the pure liquid.", "energies": "Final energies are single points by PySCF, in the def2-TZVPD basis with density fitting, in SMD's continuum of water at 25 °C, with SMD18's radii for Br and I and at least 2 Å for each metal. Elements past Kr have def2's scalar-relativistic core potentials, and there is no other relativity, no spin–orbit coupling and no counterpoise correction. The second continuum is C-PCM, with 1.2 times the van der Waals radii (1.32 Å for H, and at least 2.4 Å for metals) and no surface tensions. The values in a vacuum are on the same structures. There most ions with two or more negative charges don't bind their last electrons, which only the basis holds in. CCSD(T) is a composite estimate of its basis limit in a vacuum, with ωB97M-V's solvation energy added: Hartree–Fock in quadruple zeta, MP2's correlation extrapolated from triple and quadruple zeta (both by PySCF), and Psi4's DLPNO-CCSD(T) less its local MP2 in triple zeta, with its normal cut-offs, but for a tight one on pairs and looser ones on triples. The bases are jun-cc-pV(n+d)Z for H, B to F and Al to Cl, cc-pwCVnZ for the d block, and aug-cc-pwCVnZ less its highest diffuse shell for the heavier p block, with core potentials from Cu on. The d block's outer cores and the heavier p block's d shells are correlated, and other cores are frozen. On 14 small reactions of ours, the local approximation was 0.014 eV (0.6% of their mean size) from canonical CCSD(T) on average, and at most 0.04 eV (3%), and bound every complex a little too weakly.", "water": "With outer waters, a water molecule's chemical potential is the step from (H₂O)₁₂ to (H₂O)₁₃, by the means of about 16 searches of each. Without them, it's that of one molecule in the continuum, at 55.34 mol/L.", "properties": "Charges, spins and Wiberg's bond orders are of ωB97M-V's orbitals in SMD, in intrinsic atomic orbitals that are built on the free atoms' Hartree–Fock orbitals. The frontier levels are that calculation's too, where the lowest empty one is often a diffuse state, and the dipole is about the centre of mass.", "tests": "Of 464 species that were searched again with twice the starts, 13 came out over 14 kJ/mol lower with outer waters, which is 2.5 powers of ten in a constant, and 13 as much higher. The largest fall was 25 kJ/mol. Of 925 searches of outer waters on ions that had several, 1 ended over 25 kJ/mol above their middle one, or the lower of two. Such a stray is left out, but wouldn't be noticed in a complex with a ligand, which nearly always has only one. In 189 reactions with no outer waters, ωB97M-V/def2-QZVPPD was 2.9 kJ/mol from the main method on average (4.2% of their free energies' mean size). In 189 reactions with no outer waters, ωB97M-V by Psi4 was 0.9 kJ/mol from the main method on average (1.3% of their free energies' mean size).", "runs": "The runs below include those on rival forms, whose warnings needn't apply to the forms that are used."}, "results": [{"model": "with 12 outer waters", "equation": "[TeO(OH)₂(H₂O)₂] + HF ⇌ [TeF(OH)₃(H₂O)] + H₂O", "known_error": "We found too few measured constants of this sort to check it. As a rough guide, this is the check of our binding constants. Against 553 binding constants that were measured, or follow from measured constants, ωB97M-V's values with 12 outer waters were 2.5 powers of ten off on average (50% of their mean size), with a mean error of +1.8.", "scatter": "Independent searches of one solute's outer waters scatter by about 6 kJ/mol, which here is a standard deviation of about 1.4 in the value.", "log₁₀ K of exchange": {"ωB97M-V": 2.1, "PBE0-D3(BJ)": 0.8, "r²SCAN-D4": 1.3}, "agreement": "The 3 methods agree in sign, and span 1.3, or 62% of ωB97M-V's value. They share the structures and the model of the water, whose errors aren't in that spread."}, {"model": "with no outer waters", "equation": "[TeO(OH)₂(H₂O)] + HF ⇌ [TeF(OH)₃(H₂O)]", "known_error": "We found too few measured constants of this sort to check it. As a rough guide, this is the check of our binding constants. Against 553 binding constants that were measured, or follow from measured constants, ωB97M-V's values with no outer waters were 9.3 powers of ten off on average (185% of their mean size), with a mean error of +9.3.", "log₁₀ K of exchange": {"ωB97M-V": 6.2, "PBE0-D3(BJ)": 6.0, "r²SCAN-D4": 7.3, "LC-ωPBE-D3(BJ)": 6.3, "CCSD(T)": 3.5}, "agreement": "The 5 methods agree in sign, and span 3.8, or 61% of ωB97M-V's value. They share the structures and the model of the water, whose errors aren't in that spread.", "in_another_continuum": {"ωB97M-V in C-PCM": 7.8}}], "free_energy's_parts_kJ_per_mol": {"ωB97M-V energy in a vacuum": -74.3, "ωB97M-V SMD solvation": -1.4, "B3LYP-D4 nuclear motion, with spin and symmetry": 40.0, "total with no outer waters": -35.7, "ωB97M-V change to the model with outer waters": 23.6, "total with 12 outer waters": -12.0}, "species": [{"species": "[TeO(OH)₂(H₂O)]", "spin": "singlet", "coordination_number": 4, "shape": "seesaw", "opposite_each_other": ["H₂O and OH"], "bonds_to_the_centre": [{"donor": "O", "B3LYP-D4_lengths_Å": [1.839], "ωB97M-V_bond_orders": [1.16]}, {"donor": "OH", "B3LYP-D4_lengths_Å": [1.991, 2.003], "ωB97M-V_bond_orders": [0.7, 0.67]}, {"donor": "H₂O", "B3LYP-D4_lengths_Å": [2.674], "ωB97M-V_bond_orders": [0.1]}], "ωB97M-V_charges_e": {"Te": 2.05, "OH, on average": -0.5, "O": -1.12, "H₂O": 0.07}, "most_positive_proton": {"on": "O", "ωB97M-V_charge_e": 0.423, "B3LYP-D4_bond_length_Å": 0.972}, "ωB97M-V_levels_eV": {"highest filled": -10.32, "lowest empty": 0.553}, "ωB97M-V_dipole_D": 5.35, "ωB97M-V_SMD_solvation_energy_kJ_per_mol": -122.1, "CCSD_T1_diagnostic": 0.0185, "B3LYP-D4_zero_point_energy_kJ_per_mol": 134.7, "symmetry_number": 0.5, "searched": {"relaxations by the learned potential": 264, "constitutions ranked by DFT": 13, "forms that DFT began to relax": 9}, "other_forms": [{"form": "[TeO(OH)₂]", "spin": "singlet", "shape": "trigonal pyramidal", "donors": {"OH": 2, "O": 1}, "free_energy_above_it_with_no_outer_waters_kJ_per_mol": {"ωB97M-V": -7.1, "PBE0-D3(BJ)": -7.2, "r²SCAN-D4": -5.8, "LC-ωPBE-D3(BJ)": -8.9}}, {"form": "[Te(OH)₄]", "spin": "singlet", "shape": "seesaw", "donors": {"OH": 4}, "free_energy_above_it_with_no_outer_waters_kJ_per_mol": {"ωB97M-V": 0.7, "PBE0-D3(BJ)": 0.6, "r²SCAN-D4": -2.0, "LC-ωPBE-D3(BJ)": 0.2}}], "forms_compared_with_outer_waters": {"about": "Each is from its own search, and as DFT left it. Their free energies are by ωB97M-V and the learned potential's vibrations, and are unsure by about 10 kJ/mol. ", "forms": [{"form": "[TeO(OH)₂(H₂O)₂]", "spin": "singlet", "shape": "square pyramidal", "free_energy_kJ_per_mol": 0}, {"form": "[Te(OH)₄(H₂O)]", "spin": "singlet", "shape": "square pyramidal", "donors": {"OH": 4, "H₂O": 1}, "free_energy_kJ_per_mol": 9}]}, "its_clusters_with_outer_waters": [{"its_form_in_this_cluster": {"form": "[TeO(OH)₂(H₂O)₂]", "spin": "singlet", "shape": "square pyramidal", "donors": {"OH": 2, "O": 1, "H₂O": 2}}, "hydrogen_bonds_given_to_the_outer_waters": 6, "hydrogen_bonds_taken_from_them": 5, "ωB97M-V_charge_on_them_e": -0.01, "B3LYP-D4_bonds_to_the_centre_Å": {"O": [1.881], "OH": [1.969, 2.017], "H₂O": [2.571, 2.774]}, "ωB97M-V_chemical_potential_less_that_with_no_outer_waters_kJ_per_mol": 10.4}, {"hydrogen_bonds_given_to_the_outer_waters": 4, "hydrogen_bonds_taken_from_them": 4, "ωB97M-V_charge_on_them_e": 0.01, "B3LYP-D4_bonds_to_the_centre_Å": {"O": [1.868], "OH": [1.957, 2.001], "H₂O": [2.515]}, "ωB97M-V_chemical_potential_less_that_with_no_outer_waters_kJ_per_mol": -7.3}]}, {"species": "HF", "spin": "singlet", "most_positive_proton": {"on": "F", "ωB97M-V_charge_e": 0.511, "B3LYP-D4_bond_length_Å": 0.936}, "ωB97M-V_most_negative_donor's_charge_e": -0.51, "ωB97M-V_levels_eV": {"highest filled": -14.327, "lowest empty": 2.126}, "ωB97M-V_dipole_D": 2.17, "ωB97M-V_SMD_solvation_energy_kJ_per_mol": -17.9, "CCSD_T1_diagnostic": 0.01, "B3LYP-D4_zero_point_energy_kJ_per_mol": 23.4, "symmetry_number": 1, "searched": {"relaxations by the learned potential": 88, "constitutions ranked by DFT": 1, "forms that DFT began to relax": 1}, "its_clusters_with_outer_waters": [{"hydrogen_bonds_given_to_the_outer_waters": 1, "hydrogen_bonds_taken_from_them": 2, "ωB97M-V_charge_on_them_e": 0.17, "ωB97M-V_chemical_potential_less_that_with_no_outer_waters_kJ_per_mol": -12.1}, {"hydrogen_bonds_given_to_the_outer_waters": 1, "hydrogen_bonds_taken_from_them": 1, "ωB97M-V_charge_on_them_e": 0.16, "ωB97M-V_chemical_potential_less_that_with_no_outer_waters_kJ_per_mol": -9.1}, {"hydrogen_bonds_given_to_the_outer_waters": 1, "hydrogen_bonds_taken_from_them": 2, "ωB97M-V_charge_on_them_e": 0.17, "ωB97M-V_chemical_potential_less_that_with_no_outer_waters_kJ_per_mol": -8.6}]}, {"species": "[TeF(OH)₃(H₂O)]", "spin": "singlet", "coordination_number": 5, "shape": "distorted square pyramidal", "opposite_each_other": ["F and OH", "H₂O and OH"], "bonds_to_the_centre": [{"donor": "F", "B3LYP-D4_lengths_Å": [2.085], "ωB97M-V_bond_orders": [0.39]}, {"donor": "OH", "B3LYP-D4_lengths_Å": [1.967, 1.971, 2.044], "ωB97M-V_bond_orders": [0.74, 0.73, 0.62]}, {"donor": "H₂O", "B3LYP-D4_lengths_Å": [2.75], "ωB97M-V_bond_orders": [0.09]}], "ωB97M-V_charges_e": {"Te": 2.15, "F": -0.72, "H₂O": 0.06, "OH, on average": -0.5}, "most_positive_proton": {"on": "O", "ωB97M-V_charge_e": 0.421, "B3LYP-D4_bond_length_Å": 0.971}, "ωB97M-V_levels_eV": {"highest filled": -10.385, "lowest empty": 0.528}, "ωB97M-V_dipole_D": 11.74, "ωB97M-V_SMD_solvation_energy_kJ_per_mol": -141.4, "CCSD_T1_diagnostic": 0.0157, "B3LYP-D4_zero_point_energy_kJ_per_mol": 168.5, "symmetry_number": 0.5, "searched": {"relaxations by the learned potential": 132, "constitutions ranked by DFT": 9, "forms that DFT began to relax": 6}, "other_forms": [{"form": "[TeF(OH)₃]", "spin": "singlet", "shape": "seesaw", "donors": {"F": 1, "OH": 3}, "free_energy_above_it_with_no_outer_waters_kJ_per_mol": {"ωB97M-V": -12.9, "PBE0-D3(BJ)": -12.3, "r²SCAN-D4": -10.0, "LC-ωPBE-D3(BJ)": -15.5}}, {"form": "[TeF(OH)₃(H₂O)₂]", "spin": "singlet", "shape": "octahedral", "donors": {"F": 1, "H₂O": 2, "OH": 3}, "free_energy_above_it_with_no_outer_waters_kJ_per_mol": {"ωB97M-V": 15.3, "PBE0-D3(BJ)": 15.3, "r²SCAN-D4": 14.2, "LC-ωPBE-D3(BJ)": 17.3}}], "B3LYP-D4_harmonic_wavenumbers_cm⁻¹": "54 65 97 136 148 161 188 243 256 266 288 290 316 349 390 492 565 598 910 984 1013 1566 3722 3726 3753 3754 3834", "B3LYP-D4_atoms_Å": "Te 0.000 0.000 0.000; F -1.697 0.726 -0.971; O -0.604 -2.253 1.457; O 1.696 -0.043 1.141; O -0.956 0.773 1.535; O 0.745 1.697 -0.672; H 1.814 -0.934 1.514; H -0.449 -2.111 2.405; H 1.639 1.825 -0.305; H -0.390 0.701 2.326; H 0.004 -2.970 1.214", "forms_compared_with_outer_waters": {"about": "Each is from its own search, and as DFT left it. Their free energies are by ωB97M-V and the learned potential's vibrations, and are unsure by about 10 kJ/mol. ", "forms": [{"form": "[TeF(OH)₃(H₂O)]", "spin": "singlet", "shape": "square pyramidal", "donors": {"F": 1, "H₂O": 1, "OH": 3}, "free_energy_kJ_per_mol": 0}, {"form": "[TeF(OH)₃(H₂O)₂]", "spin": "singlet", "shape": "octahedral", "donors": {"F": 1, "H₂O": 2, "OH": 3}, "free_energy_kJ_per_mol": 21}]}, "its_clusters_with_outer_waters": [{"hydrogen_bonds_given_to_the_outer_waters": 5, "hydrogen_bonds_taken_from_them": 6, "ωB97M-V_charge_on_them_e": 0.0, "B3LYP-D4_bonds_to_the_centre_Å": {"F": [2.141], "OH": [1.963, 1.969, 2.047], "H₂O": [2.668]}, "ωB97M-V_chemical_potential_less_that_with_no_outer_waters_kJ_per_mol": 15.3}], "the_first_cluster's_B3LYP-D4_atoms_Å": "Te 0.000 0.000 0.000; F -1.655 0.663 -1.185; O -1.002 -1.081 2.223; O 1.729 -0.126 1.088; O -0.448 1.652 0.963; O 1.013 0.941 -1.402; H 1.744 -1.010 1.536; H -0.971 -0.498 3.021; H 1.944 1.159 -1.099; H 0.135 1.754 1.753; H -1.958 -1.294 2.062; O -2.331 2.649 4.501; H -2.570 2.713 3.548; H -1.736 3.418 4.670; O -0.719 0.512 4.437; H -1.346 1.286 4.524; H -0.698 0.079 5.304; O 3.383 1.627 -0.300; H 3.111 2.540 -0.035; H 3.085 1.044 0.427; O -2.869 2.633 1.770; H -2.000 2.312 1.428; H -2.984 3.516 1.385; O 1.368 1.692 3.127; H 1.706 1.004 2.509; H 0.721 1.228 3.712; O -4.010 0.648 0.138; H -3.211 0.618 -0.436; H -3.798 1.378 0.760; O 1.293 -2.567 2.314; H 0.378 -2.207 2.394; H 1.610 -2.664 3.225; O 0.859 4.310 2.556; H 1.075 3.370 2.777; H 0.060 4.247 2.010; O -3.593 -1.599 1.614; H -4.195 -1.590 2.373; H -3.818 -0.783 1.092; O -0.531 4.720 4.952; H -0.921 5.608 4.969; H 0.005 4.691 4.125; O 0.413 3.657 -1.696; H -0.460 3.853 -1.323; H 0.501 2.679 -1.625; O 2.450 4.190 0.149; H 1.712 4.096 -0.498; H 1.999 4.299 1.012"}], "run_times": ["a search by a learned potential (OrbMol-v2, with a cheap continuum), with single points by B3LYP-D4 in C-PCM water in PySCF, 3 runs (2 to 9 atoms): 18 to 69 s each on 8 vCPUs (AMD EPYC).", "relaxation of the likeliest forms by B3LYP-D4 in C-PCM water, in PySCF, 3 runs (2 to 9 atoms): 16 to 169 s each on 4 vCPUs (AMD EPYC).", "a search by a learned potential (OrbMol-v2, with a cheap continuum), with single points and forces by B3LYP-D4 in C-PCM water in PySCF, 2 runs (14 to 15 atoms): 147 s each on 8 vCPUs (AMD EPYC).", "relaxation of the likeliest forms by B3LYP-D4 in C-PCM water, in PySCF, 2 runs (14 to 15 atoms): 145 to 243 s each on 8 vCPUs (AMD EPYC).", "vibrations by B3LYP-D4 in C-PCM water, in PySCF, 7 runs (2 to 11 atoms): 5 to 277 s each on 4 vCPUs (AMD EPYC, Intel Xeon).", "def2-TZVPD single points in PySCF, in four functionals in SMD water, and in ωB97M-V also in C-PCM and a vacuum, 13 runs (2 to 14 atoms): 9 to 296 s each on 4 vCPUs (AMD EPYC, Intel Xeon).", "a search for forms with more bound waters by a learned potential (OrbMol-v2, with a cheap continuum), with single points by B3LYP-D4 in C-PCM water in PySCF, 2 runs (14 to 15 atoms): 35 to 74 s each on 8 vCPUs (AMD EPYC).", "a search of outer waters by a learned potential (OrbMol-v2, with a cheap continuum), 13 runs (38 to 50 atoms): 374 to 1,438 s each on 32 vCPUs (AMD EPYC, Intel Xeon).", "relaxation with outer waters by B3LYP-D4 in C-PCM water, in PySCF, 13 runs (38 to 50 atoms): 313 to 917 s each on 16 vCPUs (AMD EPYC, Intel Xeon).", "def2-TZVPD single points in PySCF, in three functionals in SMD water, 10 runs (44 to 50 atoms): 493 to 1,028 s each on 16 vCPUs (AMD EPYC).", "vibrations with outer waters by B3LYP-D4 in C-PCM water, in PySCF, 9 runs (38 to 48 atoms): 856 to 1,285 s each on 32 vCPUs (AMD EPYC).", "def2-TZVPD single points in PySCF, in three functionals in SMD water, 3 runs (38 atoms): 551 to 857 s each on 8 vCPUs (AMD EPYC, Intel Xeon).", "vibrations by B3LYP-D4 in C-PCM water, in PySCF (14 atoms): 131 s on 16 vCPUs (AMD EPYC)."]}